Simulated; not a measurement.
{"formula": "Ti2SnO6", "space_group": "P-31m", "property": "relaxed structure and formation energy", "method": {"name": "r²SCAN", "program": "dft", "known_error": "On oxides and halides in our tests, it missed measured formation enthalpies by 0.07 eV per atom and volumes by 1% on average. Its competing phases and elements may have used any of our builds. Put on one zero, their energies agreed within 0.13 meV per atom in nine of ten, but about one magnetic run in fifty ended in another state."}, "notes": ["A learned potential took the relaxation's first steps, and DFT finished it. No distortion of lower symmetry was looked for, except any that an order of spins or orbitals brings, so the crystal may be unstable against one.", "The values with spin–orbit coupling rest on a further run, with no atom moved. All the others leave it out.", "The hull is built from a list of measured and predicted phases of these elements, in the same method. Most of those were relaxed by a learned potential and then loosely by DFT, which in a few left the potential's cell as it was.", "In our tests the cohesive energies of 22 transition metals missed by 0.4 eV per atom on average, and a compound carries its elements' errors in proportion.", "The formation energy is relative to ω-Ti (lower in r²SCAN than its usual form), grey Sn and O₂ molecules.", "Our list of phases has no other structure of this formula, so none was compared.", "The gap in r²SCAN is typically 20 to 30% too narrow, by our tests."], "structure": {"cell": {"a": 5.012, "c": 4.449}, "sites": [["Ti", "2c", "1/3", "2/3", 0], ["Sn", "1b", 0, 0, 0.5], ["O", "6k", 0.3435, 0, 0.2356]], "relaxed_in": "r²SCAN", "before_relaxation": {"source": "a calculated one from the Alexandria database", "space_group": "P-31m", "cell": {"a": 5.065, "c": 4.504}, "sites": [["Ti", "2c", "1/3", "2/3", 0], ["Sn", "1b", 0, 0, 0.5], ["O", "6k", 0.3445, 0, 0.235]]}}, "values": {"formation_energy_eV_per_atom": -2.795, "energy_above_hull_meV_per_atom": 45, "cohesive_energy_eV_per_atom": 6.09, "band_gap_eV": 2.4, "gap_is_direct": false, "least_direct_gap_eV": 2.86, "density_g_per_cm3": 5.33, "volume_Å3_per_atom": 10.75, "magnetic_order": "none", "formation_energy_with_spin_orbit_eV_per_atom": -2.793, "band_gap_with_spin_orbit_eV": 2.4, "least_direct_gap_with_spin_orbit_eV": 2.86, "dimensions_of_bonding": 3, "is_polar": false, "nearest_neighbours_Å": {"Ti–O": 1.95, "Sn–O": 2.09}, "neighbours": {"Ti": "6 O at 1.95 Å [TiO₆ octahedron, angles 84 to 94°]", "Sn": "6 O at 2.09 Å [SnO₆ octahedron]", "O": "2 Ti at 1.95 Å and 1 Sn at 2.09 Å"}, "shortest_distances_of_other_pairs_Å": {"Ti–Ti": 2.89, "Ti–Sn": 3.65}, "lowest_mixture_of_other_formulas": [{"formula": "TiO2", "space_group": "I4_1/amd", "share_of_atoms": 0.667, "formation_energy_eV_per_atom": -3.326, "structure_is_from": "the Materials Project"}, {"formula": "SnO2", "space_group": "P4_2/mnm", "share_of_atoms": 0.333, "formation_energy_eV_per_atom": -1.869, "structure_is_from": "the Materials Project"}], "energy_above_that_mixture_meV_per_atom": 45}, "notes_on_the_results": {"notes": ["Through its 6 O, Ti shares edges with 3 Ti, and corners with 6 Sn. Through its 6 O, Sn shares corners with 12 Ti.", "The TiO₂ in the mixture lies 14 meV per atom below its usual form, which is in space group P4_2/mnm (COD 9001681).", "No moments survive from a start with parallel spins.", "The band gap is indirect, from Γ to a point near k = (0.33, 0.33, 0.3). The least direct gap lies at a point near k = (0.33, 0.3, 0.25). Here k is in the reciprocal axes of the conventional cell."]}, "run_times": {"relaxation_and_ground_state": ["The learned potential PET-MAD, first guess at the structure, which DFT may not use (9 atoms): 11 s on 4 vCPUs (AMD EPYC).", "r²SCAN single point, 3 runs (9 atoms): from 4 s (80 k-points) to 9 s (576 k-points) on 4 vCPUs, summing to 19 s.", "r²SCAN relaxation (9 atoms, 5×5×5 k-mesh, 5 steps): 4 s on 4 vCPUs (AMD EPYC 9R45).", "r²SCAN single point with band energies, 4 runs (9 atoms, 5×5×5 k-mesh): from 4 s (bands at 28 k-points) to 6 s (bands at 82 k-points) on 4 vCPUs, summing to 19 s.", "r²SCAN+SOC single point with band energies (9 atoms, 80 k-points, bands at 13 k-points): 12 s on 4 vCPUs (Intel Xeon Platinum 8488C).", "Together these used 4.3 vCPU-minutes."]}}